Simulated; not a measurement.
{"formula": "C21H48N3NaZn", "space_group": "P1", "property": "electric field gradients and quadrupole couplings", "method": {"name": "r²SCAN+rVV10", "program": "dft", "known_error": "In our tests on 74 crystals, 83 quadrupole couplings of various elements lay typically 10% from the measured ones, and within 25% four times in five, though small ones can be far off."}, "notes": ["The gradients are for atoms at rest. Vzz is the tensor's principal value of largest size. A coupling is the size of eQVzz/h, for the isotope's tabulated quadrupole moment Q (Stone, IAEA, INDC(NDS)-0833, 2021). A site's number counts its element's sites in the structure's order.", "Our tests had no ²H, and no ¹⁴N in a molecule. Where water or a CH₃, NH₃ or NH₄ group turns, a measured coupling is an average, and can be far smaller.", "The remaining notes are on the crystal's structure and ground state.", "In a crystal of molecules, the gap in r²SCAN+rVV10 was typically 35 to 45% narrower than by G₀W₀ in our tests."], "caution": "Some of these results are doubtful; see the notes after them.", "values": {"sites": {"Na": {"Vzz_1e21_V_per_m2": -2.97, "asymmetry": 0.34, "Vzz_axis": "towards a neighbouring N", "isotope": "23Na", "quadrupole_coupling_size_MHz": 7.47, "highest_NQR_line_MHz": 3.81}, "Zn": {"Vzz_1e21_V_per_m2": 25.3, "asymmetry": 0.37, "isotope": "67Zn", "quadrupole_coupling_size_MHz": 74.7, "highest_NQR_line_MHz": 21.8}, "C1": {"Vzz_1e21_V_per_m2": 0.44, "asymmetry": 0.45}, "C2": {"Vzz_1e21_V_per_m2": 2.32, "asymmetry": 0.1}, "C3": {"Vzz_1e21_V_per_m2": 1.07, "asymmetry": 0.25}, "C4": {"Vzz_1e21_V_per_m2": 0.31, "asymmetry": 0.88}, "C5": {"Vzz_1e21_V_per_m2": -0.43, "asymmetry": 0.65}, "C6": {"Vzz_1e21_V_per_m2": 0.37, "asymmetry": 0.94}, "C7": {"Vzz_1e21_V_per_m2": 0.33, "asymmetry": 0.79}, "C8": {"Vzz_1e21_V_per_m2": -2.42, "asymmetry": 0.04}, "C9": {"Vzz_1e21_V_per_m2": -2.51, "asymmetry": 0.06}, "C10": {"Vzz_1e21_V_per_m2": -0.32, "asymmetry": 0.23}, "C11": {"Vzz_1e21_V_per_m2": 0.36, "asymmetry": 0.75}, "C12": {"Vzz_1e21_V_per_m2": 0.42, "asymmetry": 0.62}, "C13": {"Vzz_1e21_V_per_m2": 2.35, "asymmetry": 0.16}, "C14": {"Vzz_1e21_V_per_m2": 0.37, "asymmetry": 0.77}, "C15": {"Vzz_1e21_V_per_m2": 2.28, "asymmetry": 0.31}, "C16": {"Vzz_1e21_V_per_m2": 2.42, "asymmetry": 0.08}, "C17": {"Vzz_1e21_V_per_m2": 2.28, "asymmetry": 0.23}, "C18": {"Vzz_1e21_V_per_m2": 0.25, "asymmetry": 0.3}, "C19": {"Vzz_1e21_V_per_m2": -0.31, "asymmetry": 0.11}, "C20": {"Vzz_1e21_V_per_m2": 1.02, "asymmetry": 0.18}, "C21": {"Vzz_1e21_V_per_m2": 2.35, "asymmetry": 0.11}, "N1": {"Vzz_1e21_V_per_m2": -8.57, "asymmetry": 0.7, "isotope": "14N", "quadrupole_coupling_size_MHz": 4.24, "highest_NQR_line_MHz": 3.91}, "N2": {"Vzz_1e21_V_per_m2": -10.6, "asymmetry": 0.02, "isotope": "14N", "quadrupole_coupling_size_MHz": 5.24, "highest_NQR_line_MHz": 3.95}, "N3": {"Vzz_1e21_V_per_m2": -10.6, "asymmetry": 0.02, "isotope": "14N", "quadrupole_coupling_size_MHz": 5.23, "highest_NQR_line_MHz": 3.95}, "H1": {"Vzz_1e21_V_per_m2": 2.75, "asymmetry": 0.07, "isotope": "2H", "quadrupole_coupling_size_MHz": 0.19, "highest_NQR_line_MHz": 0.146}, "H2": {"Vzz_1e21_V_per_m2": 2.73, "asymmetry": 0.02, "isotope": "2H", "quadrupole_coupling_size_MHz": 0.189, "highest_NQR_line_MHz": 0.142}, "H3": {"Vzz_1e21_V_per_m2": 2.6, "asymmetry": 0.07, "isotope": "2H", "quadrupole_coupling_size_MHz": 0.179, "highest_NQR_line_MHz": 0.138}, "H4": {"Vzz_1e21_V_per_m2": 2.82, "asymmetry": 0.02, "isotope": "2H", "quadrupole_coupling_size_MHz": 0.195, "highest_NQR_line_MHz": 0.147}, "H5": {"Vzz_1e21_V_per_m2": 2.86, "asymmetry": 0.01, "isotope": "2H", "quadrupole_coupling_size_MHz": 0.198, "highest_NQR_line_MHz": 0.149}, "H6": {"Vzz_1e21_V_per_m2": 2.75, "asymmetry": 0.06, "isotope": "2H", "quadrupole_coupling_size_MHz": 0.19, "highest_NQR_line_MHz": 0.145}, "H7": {"Vzz_1e21_V_per_m2": 2.75, "asymmetry": 0.03, "isotope": "2H", "quadrupole_coupling_size_MHz": 0.19, "highest_NQR_line_MHz": 0.144}, "H8": {"Vzz_1e21_V_per_m2": 2.49, "asymmetry": 0.01, "isotope": "2H", "quadrupole_coupling_size_MHz": 0.172, "highest_NQR_line_MHz": 0.129}, "H9": {"Vzz_1e21_V_per_m2": 2.8, "asymmetry": 0.02, "isotope": "2H", "quadrupole_coupling_size_MHz": 0.194, "highest_NQR_line_MHz": 0.146}, "H10": {"Vzz_1e21_V_per_m2": 2.78, "asymmetry": 0.06, "isotope": "2H", "quadrupole_coupling_size_MHz": 0.192, "highest_NQR_line_MHz": 0.147}, "H11": {"Vzz_1e21_V_per_m2": 2.63, "asymmetry": 0.02, "isotope": "2H", "quadrupole_coupling_size_MHz": 0.181, "highest_NQR_line_MHz": 0.137}, "H12": {"Vzz_1e21_V_per_m2": 2.79, "asymmetry": 0.03, "isotope": "2H", "quadrupole_coupling_size_MHz": 0.193, "highest_NQR_line_MHz": 0.146}, "H13": {"Vzz_1e21_V_per_m2": 2.76, "asymmetry": 0.03, "isotope": "2H", "quadrupole_coupling_size_MHz": 0.191, "highest_NQR_line_MHz": 0.145}, "H14": {"Vzz_1e21_V_per_m2": 2.6, "asymmetry": 0.02, "isotope": "2H", "quadrupole_coupling_size_MHz": 0.18, "highest_NQR_line_MHz": 0.136}, "H15": {"Vzz_1e21_V_per_m2": 2.82, "asymmetry": 0.03, "isotope": "2H", "quadrupole_coupling_size_MHz": 0.195, "highest_NQR_line_MHz": 0.147}, "H16": {"Vzz_1e21_V_per_m2": 2.8, "asymmetry": 0.02, "isotope": "2H", "quadrupole_coupling_size_MHz": 0.194, "highest_NQR_line_MHz": 0.146}, "H17": {"Vzz_1e21_V_per_m2": 2.8, "asymmetry": 0.01, "isotope": "2H", "quadrupole_coupling_size_MHz": 0.193, "highest_NQR_line_MHz": 0.146}, "H18": {"Vzz_1e21_V_per_m2": 2.81, "asymmetry": 0.01, "isotope": "2H", "quadrupole_coupling_size_MHz": 0.194, "highest_NQR_line_MHz": 0.146}, "H19": {"Vzz_1e21_V_per_m2": 2.6, "asymmetry": 0.02, "isotope": "2H", "quadrupole_coupling_size_MHz": 0.18, "highest_NQR_line_MHz": 0.136}, "H20": {"Vzz_1e21_V_per_m2": 2.78, "asymmetry": 0.02, "isotope": "2H", "quadrupole_coupling_size_MHz": 0.192, "highest_NQR_line_MHz": 0.145}, "H21": {"Vzz_1e21_V_per_m2": 2.63, "asymmetry": 0.02, "isotope": "2H", "quadrupole_coupling_size_MHz": 0.182, "highest_NQR_line_MHz": 0.137}, "H22": {"Vzz_1e21_V_per_m2": 2.61, "asymmetry": 0.02, "isotope": "2H", "quadrupole_coupling_size_MHz": 0.18, "highest_NQR_line_MHz": 0.136}, "H23": {"Vzz_1e21_V_per_m2": 2.83, "asymmetry": 0.02, "isotope": "2H", "quadrupole_coupling_size_MHz": 0.195, "highest_NQR_line_MHz": 0.147}, "H24": {"Vzz_1e21_V_per_m2": 2.61, "asymmetry": 0.07, "isotope": "2H", "quadrupole_coupling_size_MHz": 0.18, "highest_NQR_line_MHz": 0.138}, "H25": {"Vzz_1e21_V_per_m2": 2.79, "asymmetry": 0.02, "isotope": "2H", "quadrupole_coupling_size_MHz": 0.193, "highest_NQR_line_MHz": 0.146}, "H26": {"Vzz_1e21_V_per_m2": 2.84, "asymmetry": 0.02, "isotope": "2H", "quadrupole_coupling_size_MHz": 0.196, "highest_NQR_line_MHz": 0.148}, "H27": {"Vzz_1e21_V_per_m2": 2.85, "asymmetry": 0.01, "isotope": "2H", "quadrupole_coupling_size_MHz": 0.197, "highest_NQR_line_MHz": 0.148}, "H28": {"Vzz_1e21_V_per_m2": 2.61, "asymmetry": 0.02, "isotope": "2H", "quadrupole_coupling_size_MHz": 0.18, "highest_NQR_line_MHz": 0.136}, "H29": {"Vzz_1e21_V_per_m2": 2.76, "asymmetry": 0.06, "isotope": "2H", "quadrupole_coupling_size_MHz": 0.191, "highest_NQR_line_MHz": 0.146}, "H30": {"Vzz_1e21_V_per_m2": 2.78, "asymmetry": 0.06, "isotope": "2H", "quadrupole_coupling_size_MHz": 0.192, "highest_NQR_line_MHz": 0.147}, "H31": {"Vzz_1e21_V_per_m2": 2.72, "asymmetry": 0.01, "isotope": "2H", "quadrupole_coupling_size_MHz": 0.188, "highest_NQR_line_MHz": 0.142}, "H32": {"Vzz_1e21_V_per_m2": 2.54, "asymmetry": 0.06, "isotope": "2H", "quadrupole_coupling_size_MHz": 0.176, "highest_NQR_line_MHz": 0.134}, "H33": {"Vzz_1e21_V_per_m2": 2.61, "asymmetry": 0.07, "isotope": "2H", "quadrupole_coupling_size_MHz": 0.181, "highest_NQR_line_MHz": 0.139}, "H34": {"Vzz_1e21_V_per_m2": 2.71, "asymmetry": 0.06, "isotope": "2H", "quadrupole_coupling_size_MHz": 0.187, "highest_NQR_line_MHz": 0.143}, "H35": {"Vzz_1e21_V_per_m2": 2.71, "asymmetry": 0.01, "isotope": "2H", "quadrupole_coupling_size_MHz": 0.187, "highest_NQR_line_MHz": 0.141}, "H36": {"Vzz_1e21_V_per_m2": 2.81, "asymmetry": 0.02, "isotope": "2H", "quadrupole_coupling_size_MHz": 0.194, "highest_NQR_line_MHz": 0.147}, "H37": {"Vzz_1e21_V_per_m2": 2.77, "asymmetry": 0.01, "isotope": "2H", "quadrupole_coupling_size_MHz": 0.192, "highest_NQR_line_MHz": 0.144}, "H38": {"Vzz_1e21_V_per_m2": 2.76, "asymmetry": 0.07, "isotope": "2H", "quadrupole_coupling_size_MHz": 0.19, "highest_NQR_line_MHz": 0.146}, "H39": {"Vzz_1e21_V_per_m2": 2.56, "asymmetry": 0.06, "isotope": "2H", "quadrupole_coupling_size_MHz": 0.177, "highest_NQR_line_MHz": 0.135}, "H40": {"Vzz_1e21_V_per_m2": 2.81, "asymmetry": 0.02, "isotope": "2H", "quadrupole_coupling_size_MHz": 0.194, "highest_NQR_line_MHz": 0.147}, "H41": {"Vzz_1e21_V_per_m2": 2.76, "asymmetry": 0.06, "isotope": "2H", "quadrupole_coupling_size_MHz": 0.191, "highest_NQR_line_MHz": 0.146}, "H42": {"Vzz_1e21_V_per_m2": 2.71, "asymmetry": 0.02, "isotope": "2H", "quadrupole_coupling_size_MHz": 0.188, "highest_NQR_line_MHz": 0.142}, "H43": {"Vzz_1e21_V_per_m2": 2.71, "asymmetry": 0.06, "isotope": "2H", "quadrupole_coupling_size_MHz": 0.187, "highest_NQR_line_MHz": 0.143}, "H44": {"Vzz_1e21_V_per_m2": 2.75, "asymmetry": 0.07, "isotope": "2H", "quadrupole_coupling_size_MHz": 0.19, "highest_NQR_line_MHz": 0.145}, "H45": {"Vzz_1e21_V_per_m2": 2.61, "asymmetry": 0.07, "isotope": "2H", "quadrupole_coupling_size_MHz": 0.18, "highest_NQR_line_MHz": 0.138}, "H46": {"Vzz_1e21_V_per_m2": 2.79, "asymmetry": 0.02, "isotope": "2H", "quadrupole_coupling_size_MHz": 0.192, "highest_NQR_line_MHz": 0.145}, "H47": {"Vzz_1e21_V_per_m2": 2.5, "asymmetry": 0.01, "isotope": "2H", "quadrupole_coupling_size_MHz": 0.173, "highest_NQR_line_MHz": 0.13}, "H48": {"Vzz_1e21_V_per_m2": 2.7, "asymmetry": 0.02, "isotope": "2H", "quadrupole_coupling_size_MHz": 0.186, "highest_NQR_line_MHz": 0.141}}}, "structure": {"cell": {"a": 8.084, "b": 9.426, "c": 9.52, "alpha": 61.42, "beta": 78.82, "gamma": 74.48}, "sites": [["Na", "1a", 0.0123, 0.0036, -0.0059], ["Zn", "1a", 0.2472, 0.6098, 0.1367], ["C", "1a", 0.0321, 0.9282, 0.3689], ["C", "1a", 0.118, 0.3389, 0.7725], ["C", "1a", 0.157, 0.7976, 0.3264], ["C", "1a", 0.1682, 0.2854, 0.3873], ["C", "1a", 0.2888, 0.9042, 0.8096], ["C", "1a", 0.3239, 0.8556, 0.2437], ["C", "1a", 0.3274, 0.6353, 0.8104], ["C", "1a", 0.3204, 0.3676, 0.2952], ["C", "1a", 0.3509, 0.7191, 0.9063], ["C", "1a", 0.4361, 0.2612, 0.2195], ["C", "1a", 0.4225, 0.365, 0.4163], ["C", "1a", 0.5431, 0.6895, 0.9215], ["C", "1a", 0.6182, 0.0963, 0.916], ["C", "1a", 0.7895, 0.8182, 0.3523], ["C", "1a", 0.7846, 0.2905, 0.7153], ["C", "1a", 0.7977, 0.0337, 0.7147], ["C", "1a", 0.8079, 0.3758, 0.8086], ["C", "1a", 0.8535, 0.6425, 0.2087], ["C", "1a", 0.8626, 0.8737, 0.4495], ["C", "1a", 0.9256, 0.6932, 0.3102], ["C", "1a", 0.9639, 0.3808, -0.0058], ["N", "1a", 0.0808, 0.7565, 0.2271], ["N", "1a", 0.7804, 0.1151, 0.816], ["N", "1a", 0.9687, 0.306, 0.8894], ["H", "1a", 0.0855, 0.3353, 0.05], ["H", "1a", 0.0921, 0.9532, 0.4464], ["H", "1a", 0.1078, 0.4716, 0.6914], ["H", "1a", 0.0936, 0.2738, 0.3103], ["H", "1a", 0.0797, 0.3547, 0.4457], ["H", "1a", 0.1331, 0.2749, 0.6995], ["H", "1a", 0.1539, 0.9363, 0.782], ["H", "1a", 0.1885, 0.6874, 0.4427], ["H", "1a", 0.1922, 0.6584, 0.7887], ["H", "1a", 0.2342, 0.2954, 0.8358], ["H", "1a", 0.2122, 0.1592, 0.4815], ["H", "1a", 0.3006, 0.9672, 0.1292], ["H", "1a", 0.3051, 0.9735, 0.8698], ["H", "1a", 0.3633, 0.9531, 0.692], ["H", "1a", 0.3697, 0.2533, 0.1342], ["H", "1a", 0.3825, 0.8861, 0.3173], ["H", "1a", 0.3487, 0.4396, 0.4759], ["H", "1a", 0.3727, 0.5013, 0.8717], ["H", "1a", 0.4, 0.6813, 0.6911], ["H", "1a", 0.4177, 0.7612, 0.2183], ["H", "1a", 0.4601, 0.2376, 0.5115], ["H", "1a", 0.4787, 0.1332, 0.3118], ["H", "1a", 0.5527, 0.3084, 0.1553], ["H", "1a", 0.5076, 0.1532, 0.8415], ["H", "1a", 0.5418, 0.4105, 0.3601], ["H", "1a", 0.5693, 0.7552, 0.9808], ["H", "1a", 0.5988, 0.5591, 0.991], ["H", "1a", 0.6155, 0.7329, 0.8022], ["H", "1a", 0.6027, 0.153, 0.9955], ["H", "1a", 0.6159, 0.9658, 0.9902], ["H", "1a", 0.6766, 0.7647, 0.4187], ["H", "1a", 0.665, 0.3575, 0.6532], ["H", "1a", 0.6865, 0.0809, 0.6426], ["H", "1a", 0.7013, 0.3694, 0.9002], ["H", "1a", 0.7443, 0.9256, 0.2407], ["H", "1a", 0.7355, 0.5959, 0.2664], ["H", "1a", 0.7685, 0.9722, 0.4678], ["H", "1a", 0.8065, 0.9011, 0.789], ["H", "1a", 0.8004, 0.508, 0.7254], ["H", "1a", 0.8235, 0.7482, 0.0921], ["H", "1a", 0.8595, 0.3489, 0.0885], ["H", "1a", 0.886, 0.7702, 0.5692], ["H", "1a", 0.8893, 0.2991, 0.6218], ["H", "1a", 0.9138, 0.0541, 0.6332], ["H", "1a", 0.9437, 0.5164, 0.9275], ["H", "1a", 0.9466, 0.546, 0.1863], ["H", "1a", 0.9555, 0.5824, 0.4265], ["H", "1a", 1.0081, 0.0446, 0.2581]], "relaxed_in": "r²SCAN+rVV10", "starting_structure": "a measured one from the Crystallography Open Database"}, "ground_state": {"method": "r²SCAN+rVV10", "program": "dft", "energy_above_hull_meV_per_atom": 105, "magnetic_order": "none"}, "notes_on_the_results": {"notes": ["Where the asymmetry is near 1, Vzz's sign and axis say little.", "The remaining notes are on the crystal's structure and ground state.", "Its volume ends 7% smaller than in the measured structure from which it began. The calculation leaves out thermal and zero-point expansion."]}, "run_times": {"this_property": ["r²SCAN+rVV10 single point with electric field gradients (74 atoms, 64 k-points): 46 s on 16 vCPUs (AMD EPYC)."]}}